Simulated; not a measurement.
{"formula": "HfNi6Ga", "space_group": "P4/mmm", "property": "optical response and colour of a metal", "method": {"name": "r²SCAN", "program": "dft", "known_error": "In our tests on 21 metals, its reflectance near 633 nm missed the measured one by 4 percentage points in the median, but by 19 to 28 in copper, TiN and AuAl₂, and in an earlier test by 38 in VN."}, "notes": ["The spectrum is that of independent particles, without local fields or spin–orbit coupling. The free electrons' damping isn't calculated, but taken as 0.1 eV. The transitions between bands are smeared by 0.1 eV, and their lifetimes, which would smooth peaks and dips, are left out.", "A reflectance is a flat surface's at normal incidence, and the colour is that of its mirror reflection in daylight. They and ε are means over polarisations. The film is free-standing and has that mean ε, and the sunlight is AM1.5G. The sphere is far smaller than the wavelength, and a value for a range is a mean over photon energy.", "These are the figures of the magnetic order that is given, and can change much with that order. The plasma energy and colour can be far off if the moments are false.", "The lowest plasmon is taken as the first energy at which ε₁ rises through zero with an ε₂ under 2, or under 5 if that zero is sharp. The strongest peak of energy loss can lie far higher. Over 8 eV ε₁ often grazes zero, so the plasmon can be many eV wide, and another zero could have counted. Its energy hasn't been tested against measurement."], "caution": "The crystal's structure or ground state is in some doubt; see the notes after the results.", "values": {"unscreened_plasma_energy_of_free_electrons_eV": 3.04, "polarisation_of_plasmon_and_onset": "none, as they are those of the mean ε", "lowest_plasmon_eV": 13.07, "interband_onset_eV": null, "reflectance_percent": {"450 nm": 57, "550 nm": 63, "633 nm": 67, "650 nm": 67}, "permittivity_at_633_nm": {"ε1": -8.2, "ε2": 35}, "interband_ε2": {"0.5 eV": 22, "0.75 eV": 35, "1 eV": 43, "1.25 eV": 47, "1.5 eV": 45, "2 eV": 33, "3 eV": 13, "5 eV": 9.7}, "plasmonic_quality_−ε1/ε2_at_633_nm": 0.23, "colour_CIELAB": {"L*": 84, "a*": 1, "b*": 6, "C*": 6}, "sunlight_absorbed_by_an_opaque_piece_percent": 39, "daylight_through_a_10_nm_film_percent": 17, "width_of_hyperbolic_range_eV": 0.0, "absorption_of_a_small_sphere_in_water_um2_per_um3": {"400 to 700 nm": 14, "700 to 1350 nm": 2.7}, "mean_interband_ε2_from_800_to_2500_nm": 40}, "structure": {"cell": {"a": 3.653, "c": 7.083}, "sites": [["Hf", "1a", 0, 0, 0], ["Ni", "1c", 0.5, 0.5, 0], ["Ni", "1d", 0.5, 0.5, 0.5], ["Ni", "4i", 0, 0.5, 0.2634], ["Ga", "1b", 0, 0, 0.5]], "relaxed_in": "r²SCAN", "starting_structure": "a guess, made by putting other elements into another crystal's structure, and relaxing or resizing it with learned potentials"}, "ground_state": {"method": "r²SCAN", "program": "dft", "energy_above_hull_meV_per_atom": 5, "magnetic_order": "ferromagnetic"}, "notes_on_the_results": {"notes": ["The free electrons' plasma energy is 3.04 eV (3.1 across c and 3.0 along c). The mean ε₁ first rises through zero at 0.40 eV, but with an ε₂ of 32 that is too damped to count as a plasmon. The lowest zero that is sharp, or has little loss, is the plasmon at 13.07 eV.", "Up to 8 eV, the mean ε₂ of the transitions between bands has a local peak of 48 at 1.3 eV. It is already over 1 at 0.3 eV, the lowest energy that is looked at, so no onset is given. A clear window, in which it stays under 1 just above the plasmon, is looked for only where the plasmon lies under 5 eV.", "The absorption of a small sphere of it in water has no strong, clear peak between 0.5 and 5 eV, but rises to 55 μm² per μm³ by 5 eV. The sphere's plasmon needs ε₁ near −3.5 and a small ε₂.", "From 3.27 eV to 4.20 eV, ε₁ is negative for one polarisation and positive for another, and that is the widest of several such stretches. But to count as hyperbolic it has to be larger in size than ε₂ in both, and no such range is 0.05 eV wide. Within that stretch it comes nearest at 3.92 eV, where ε is −2.0 + 12i across c and 1.8 + 12i along c.", "The remaining notes are on the crystal's structure and ground state.", "DFT often gives a metal weak moments that the real one lacks, so this one's may not be real."]}, "run_times": {"this_property": ["r²SCAN single point with independent-particle optics (8 atoms, 968 k-points, 484-point k-mesh for the optics, 143 bands, k·p interpolation between the k-points, spin-polarised): 3.0 min on 4 vCPUs (AMD EPYC)."]}}